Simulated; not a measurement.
{"material": "amorphous SiO₂/largely crystalline HfO₂ with an oxide layer of 50% Ac and 50% Ge", "family": "dipole layers between amorphous silica and largely crystalline hafnia", "design": {"dopant": "Ge", "codopant": "Ac", "share": 50}, "added_cations_1e14_per_cm2": {"Ac": 3.63, "Ge": 3.63}, "method": "Learned potentials made this structure. NEP89 quenched the two films, and PET-MAD relaxed them, and then, with every mass set to 25 u, melted the middle of the stack at 5000 K, held it at 3200 K for 4.5 ps, cooled it to 1400 K in 9 ps and then to 100 K, and relaxed it. r²SCAN at 500 eV (PAW, Γ point, dipole correction) then relaxed it for up to 12 steps, towards 0.12 eV/Å. Atoms tagged 0 stayed where the potentials put them, and those tagged 2 moved as one body. The undoped stacks' and crystalline oxides' values were calculated beforehand in the DFT code, with the same PAW files. A threshold shift is the vacuum step of a blank, which is the same stack with a layer of HfO₂, less this stack's.", "check_against_measurements": "This method missed its check: for six elements, differences between mean shifts were 0.32 V off, where 0.25 was allowed and predicting no change gives 0.44. That supports a large change's direction, and not its size. The other quantities are unchecked. No measured shift was compared for Ac. No measured shift was compared for Ge.", "limits": "There is no silicon channel, gate metal or fixed charge, and the layer was put at the interface by hand. The potentials have no explicit long-range electrostatics. PET-MAD's energies favour large dipoles more than r²SCAN's do, so it probably exaggerates differences between layers. The slab's free faces can set its gap. The melt's height is fixed by an assumed volume for each oxide, which the added thickness mostly repeats.", "note": "This is one small glass. Its step scatters from glass to glass by 0.6 to 1.2 V, depending on the layer, so only the mean of many is a prediction. A state's shares are as the DFT code divides it among the atoms, and another division would give other shares.", "zero_of_the_shifts": "The blank only adds HfO₂ to HfO₂, which should shift nothing, yet its vacuum step lies 0.26 ± 0.05 V from that of the stack with no layer, for an unknown cause. So the zero of these shifts is unsure by about that much, and those from the blank were mostly more negative than the measured ones.", "threshold_shift_of_all_cells_V": {"mean": -0.442, "standard_error": 0.082, "cells": 124, "mean_from_the_stack_with_no_layer": -0.177}, "r2SCAN": {"vacuum_step_hafnia_less_silica_eV": -1.732, "slab_gap_eV": 3.758, "highest_filled_state_shares": {"O": 0.93, "Si": 0.02, "Hf": 0.01, "Ge": 0.01, "Ac": 0.03}, "lowest_empty_state_shares": {"O": 0.4, "Si": 0.0, "Hf": 0.6, "Ge": 0.0, "Ac": 0.0}, "threshold_shift_V": 0.757, "largest_force_left_eV_per_angstrom": 0.561, "dopants": {"Ac": {"effective_coordination_number": 5.87, "oxygen_bond_angstrom": 2.549, "share_of_its_oxygens_on_Si": 0.37, "share_of_its_oxygens_on_Hf": 0.74}, "Ge": {"effective_coordination_number": 3.91, "oxygen_bond_angstrom": 1.751, "share_of_its_oxygens_on_Si": 0.47, "share_of_its_oxygens_on_Hf": 0.4}}, "Si_O_Si_bridges": 38, "oxygens_on_one_Si": 19, "O_O_bonds": 0}, "structure_from_the_learned_potentials": {"cell_angstrom": [10.5, 10.5, 30.0], "elements": "O O O O O O Si O Si Si Si O O O O O Si Si Si O O O O O O Si Si Si O O O Si O O O O Si O O O O Si O O O O Si Si O O Si Si O O Si O O O O O Si Si Si Si O O O Si O O O Si O O Hf O O Hf O Hf O O O Hf O Hf O O O O Hf O Hf Hf Hf Hf O O O O O O Hf O O O Hf O Hf O O O O Hf O O Hf Hf O O O Hf O O Hf O Hf O O O Hf Hf O O O Hf Hf O O O O Hf O O Ge O O Ge Ge O O O Ac Ge O O O O O O Ac O O Ac Ac O", "tags": "1011100110110100010100100110001000010111100100001000111100111110010101012111221222212211122121112112112221111211222212122112211221112212211122211111111111111111111111", "positions_angstrom": [[7.9, 2.742, 9.988], [5.072, 6.774, 6.699], [5.096, 6.656, 10.335], [9.016, 6.113, 12.763], [1.234, 7.87, 12.049], [7.881, 7.636, 6.362], [1.552, 8.604, 6.704], [5.239, 0.156, 14.846], [4.375, 5.206, 9.908], [4.148, 9.952, 6.537], [7.596, 0.27, 17.161], [3.354, 4.776, 11.015], [2.979, 3.093, 6.606], [1.424, 0.136, 12.485], [3.766, 5.393, 8.429], [9.77, 1.144, 8.794], [4.413, 2.364, 6.838], [4.331, 1.514, 14.746], [8.202, 1.289, 9.198], [5.67, 4.193, 9.691], [1.189, 4.68, 8.188], [5.832, 3.13, 6.53], [3.899, 9.461, 12.622], [2.469, 7.542, 7.569], [9.342, 5.638, 5.641], [0.609, 8.089, 10.602], [3.018, 0.318, 12.206], [9.357, 4.074, 6.088], [6.7, 7.83, 8.554], [0.802, 9.751, 7.568], [1.241, 6.822, 9.744], [0.252, 5.694, 9.049], [4.373, 0.968, 5.99], [9.897, 6.681, 8.049], [2.63, 5.498, 6.106], [7.575, 5.8, 10.395], [3.447, 0.871, 8.991], [9.98, 1.38, 13.669], [0.696, 9.615, 10.005], [6.835, 3.912, 12.093], [9.504, 7.635, 10.61], [7.42, 2.819, 6.81], [1.883, 1.278, 8.808], [7.623, 0.076, 10.057], [0.444, 3.66, 6.0], [4.423, 2.023, 8.426], [1.805, 4.212, 6.731], [0.62, 0.262, 8.807], [3.56, 1.455, 13.292], [3.784, 10.035, 8.13], [9.432, 7.019, 6.509], [6.34, 7.835, 6.976], [3.346, 1.47, 16.061], [9.962, 5.062, 10.337], [6.569, 7.214, 10.044], [8.342, 0.716, 18.539], [8.34, 2.939, 5.402], [7.462, 1.465, 7.743], [3.17, 9.121, 16.578], [3.497, 0.653, 10.654], [7.016, 3.99, 10.518], [9.082, 6.179, 11.199], [5.492, 6.639, 14.784], [3.541, 6.37, 7.154], [8.438, 3.956, 7.486], [7.075, 8.286, 11.134], [2.795, 9.296, 5.832], [7.76, 9.758, 11.46], [5.598, 9.187, 6.412], [9.267, 9.975, 11.996], [0.24, 7.899, 5.965], [10.41, 10.385, 13.155], [7.875, 3.1, 22.58], [0.203, 2.664, 16.124], [10.396, 1.442, 19.019], [10.021, 9.944, 19.486], [7.875, 10.101, 22.581], [4.036, 1.346, 23.077], [6.812, 8.714, 19.94], [1.371, 6.596, 24.172], [7.919, 1.348, 24.538], [10.403, 6.598, 22.779], [10.402, 3.097, 22.781], [7.8, 2.937, 20.407], [2.666, 4.846, 24.549], [1.372, 3.096, 24.173], [6.021, 0.65, 17.589], [6.218, 3.282, 19.21], [9.209, 1.474, 20.923], [7.918, 4.848, 24.536], [6.626, 3.095, 24.167], [3.927, 8.38, 20.951], [9.289, 4.847, 23.065], [2.535, 2.978, 20.437], [2.367, 7.217, 16.634], [8.157, 10.121, 20.421], [0.225, 1.346, 24.593], [8.656, 4.86, 20.75], [10.224, 5.22, 16.912], [5.479, 1.345, 24.598], [9.032, 3.106, 18.817], [1.194, 0.63, 17.707], [1.372, 10.095, 24.173], [0.224, 4.847, 24.595], [2.625, 6.599, 22.591], [0.656, 7.864, 17.389], [10.423, 8.03, 19.219], [8.889, 6.68, 18.845], [5.221, 1.518, 19.25], [10.401, 10.096, 22.782], [1.414, 1.171, 20.438], [3.923, 1.355, 20.962], [5.15, 10.096, 22.786], [6.625, 6.595, 24.166], [2.666, 1.349, 24.55], [5.478, 8.345, 24.598], [2.724, 6.729, 20.411], [9.289, 1.346, 23.065], [0.941, 3.418, 19.326], [2.624, 3.1, 22.59], [7.876, 6.6, 22.58], [7.566, 6.782, 20.361], [1.546, 8.495, 20.302], [2.666, 8.348, 24.547], [4.038, 8.346, 23.076], [9.067, 8.226, 20.978], [6.558, 4.121, 14.025], [5.478, 4.846, 24.598], [7.918, 8.347, 24.535], [6.117, 6.244, 19.136], [2.694, 10.094, 20.532], [10.013, 4.874, 18.898], [0.224, 8.345, 24.595], [5.15, 3.096, 22.786], [1.638, 7.122, 14.871], [6.626, 10.095, 24.167], [9.289, 8.346, 23.065], [6.725, 10.334, 12.575], [6.657, 1.131, 20.589], [3.39, 6.772, 18.525], [5.15, 6.595, 22.784], [4.036, 4.846, 23.077], [2.624, 10.102, 22.591], [3.476, 4.833, 20.821], [9.351, 2.157, 15.085], [6.851, 5.814, 15.199], [8.288, 1.077, 15.956], [0.898, 4.307, 15.906], [2.754, 0.21, 17.151], [3.71, 10.467, 18.732], [7.562, 9.177, 16.925], [5.93, 8.06, 14.129], [5.488, 8.475, 17.924], [5.43, 9.593, 13.479], [4.6, 6.834, 16.132], [0.77, 4.691, 14.23], [10.259, 9.292, 14.3], [0.843, 6.137, 19.819], [2.412, 4.944, 16.608], [8.284, 3.452, 14.642], [4.701, 4.734, 17.821], [5.243, 2.859, 14.851], [3.664, 2.795, 18.804], [9.684, 7.149, 14.899], [2.359, 5.929, 12.828], [4.832, 5.585, 13.75]]}, "structure_after_r2SCAN": {"cell_angstrom": [10.5, 10.5, 30.0], "elements": "O O O O O O Si O Si Si Si O O O O O Si Si Si O O O O O O Si Si Si O O O Si O O O O Si O O O O Si O O O O Si Si O O Si Si O O Si O O O O O Si Si Si Si O O O Si O O O Si O O Hf O O Hf O Hf O O O Hf O Hf O O O O Hf O Hf Hf Hf Hf O O O O O O Hf O O O Hf O Hf O O O O Hf O O Hf Hf O O O Hf O O Hf O Hf O O O Hf Hf O O O Hf Hf O O O O Hf O O Ge O O Ge Ge O O O Ac Ge O O O O O O Ac O O Ac Ac O", "tags": "1011100110110100010100100110001000010111100100001000111100111110010101012111221222212211122121112112112221111211222212122112211221112212211122211111111111111111111111", "positions_angstrom": [[7.942, 2.721, 9.96], [5.072, 6.774, 6.699], [5.133, 6.647, 10.298], [8.658, 5.909, 12.764], [1.53, 8.005, 11.99], [7.881, 7.636, 6.362], [1.552, 8.604, 6.704], [5.547, 0.717, 14.64], [4.462, 5.177, 9.856], [4.148, 9.952, 6.537], [7.84, 0.457, 16.808], [3.494, 4.679, 10.967], [2.979, 3.093, 6.606], [1.531, 0.353, 12.364], [3.766, 5.393, 8.429], [9.77, 1.144, 8.794], [4.413, 2.364, 6.838], [4.538, 2.001, 14.481], [8.202, 1.289, 9.198], [5.762, 4.215, 9.506], [1.189, 4.68, 8.188], [5.832, 3.13, 6.53], [4.004, 9.709, 12.728], [2.469, 7.542, 7.569], [9.342, 5.638, 5.641], [0.706, 8.091, 10.652], [3.126, 0.514, 12.168], [9.357, 4.074, 6.088], [6.7, 7.83, 8.554], [0.802, 9.751, 7.568], [1.236, 6.801, 9.754], [0.252, 5.694, 9.049], [4.373, 0.968, 5.99], [9.897, 6.681, 8.049], [2.63, 5.498, 6.106], [7.605, 5.818, 10.306], [3.447, 0.871, 8.991], [10.124, 1.708, 13.411], [0.662, 9.592, 9.981], [6.831, 3.884, 11.953], [9.618, 7.583, 10.894], [7.42, 2.819, 6.81], [1.883, 1.278, 8.808], [7.682, -0.014, 9.934], [0.444, 3.66, 6.0], [4.423, 2.023, 8.426], [1.805, 4.212, 6.731], [0.62, 0.262, 8.807], [3.71, 1.773, 13.08], [3.784, 10.035, 8.13], [9.432, 7.019, 6.509], [6.34, 7.835, 6.976], [3.529, 1.844, 15.779], [9.942, 5.048, 10.331], [6.603, 7.227, 10.05], [8.63, 1.015, 18.115], [8.34, 2.939, 5.402], [7.462, 1.465, 7.743], [3.343, 9.395, 16.124], [3.6, 0.684, 10.606], [7.052, 3.992, 10.404], [9.04, 6.109, 11.247], [5.703, 6.998, 14.537], [3.541, 6.37, 7.154], [8.438, 3.956, 7.486], [7.152, 8.294, 11.132], [2.795, 9.296, 5.832], [7.853, 9.789, 11.393], [5.598, 9.187, 6.412], [9.339, 10.099, 11.954], [0.24, 7.899, 5.965], [10.519, 10.653, 13.04], [8.107, 3.455, 22.171], [0.247, 2.898, 16.092], [10.636, 1.798, 18.541], [10.292, 10.305, 19.167], [8.106, 10.456, 22.172], [4.268, 1.701, 22.668], [7.071, 9.063, 19.522], [1.603, 6.95, 23.764], [8.15, 1.703, 24.129], [10.635, 6.952, 22.37], [10.634, 3.452, 22.372], [8.004, 3.276, 20.002], [2.897, 5.201, 24.14], [1.603, 3.45, 23.764], [6.282, 0.782, 17.301], [6.438, 3.552, 18.774], [9.428, 1.837, 20.519], [8.15, 5.203, 24.127], [6.857, 3.45, 23.758], [4.171, 8.735, 20.537], [9.52, 5.201, 22.656], [2.77, 3.324, 20.0], [2.47, 7.463, 16.274], [8.408, 10.476, 20.019], [0.457, 1.701, 24.184], [8.869, 5.214, 20.358], [10.339, 5.505, 16.571], [5.711, 1.7, 24.19], [9.218, 3.461, 18.44], [1.414, 0.836, 17.337], [1.603, 10.45, 23.764], [0.456, 5.202, 24.186], [2.857, 6.954, 22.182], [0.806, 8.246, 17.081], [10.655, 8.378, 18.931], [9.112, 7.035, 18.457], [5.447, 1.804, 18.854], [10.633, 10.45, 22.373], [1.653, 1.528, 20.0], [4.161, 1.677, 20.56], [5.381, 10.451, 22.377], [6.857, 6.95, 23.757], [2.898, 1.704, 24.141], [5.71, 8.7, 24.189], [2.974, 7.061, 20.01], [9.52, 1.701, 22.656], [1.146, 3.758, 18.939], [2.855, 3.455, 22.181], [8.108, 6.955, 22.171], [7.77, 7.143, 19.962], [1.77, 8.811, 20.018], [2.898, 8.703, 24.138], [4.27, 8.7, 22.667], [9.289, 8.577, 20.601], [6.928, 4.593, 13.769], [5.71, 5.2, 24.189], [8.149, 8.702, 24.126], [6.314, 6.56, 18.803], [2.876, 10.446, 20.112], [10.219, 5.212, 18.56], [0.456, 8.7, 24.186], [5.381, 3.451, 22.377], [1.492, 7.124, 14.703], [6.857, 10.45, 23.758], [9.521, 8.701, 22.656], [6.806, 10.528, 12.371], [6.897, 1.454, 20.187], [3.6, 7.139, 18.136], [5.382, 6.95, 22.375], [4.268, 5.2, 22.668], [2.855, 10.457, 22.182], [3.715, 5.171, 20.433], [9.522, 2.394, 14.881], [6.936, 6.166, 15.216], [8.419, 1.24, 15.552], [1.063, 4.525, 15.693], [2.961, 0.477, 16.728], [3.919, 10.756, 18.32], [7.876, 9.355, 16.603], [6.203, 8.525, 14.24], [5.583, 8.739, 17.602], [5.578, 9.958, 13.444], [4.531, 7.049, 15.648], [1.302, 4.428, 14.024], [10.446, 9.676, 14.284], [1.078, 6.476, 19.456], [2.501, 5.228, 16.492], [8.458, 3.707, 14.561], [4.958, 5.019, 17.345], [5.352, 3.417, 14.602], [3.893, 3.092, 18.404], [9.609, 7.71, 15.164], [2.634, 6.013, 12.746], [5.3, 6.08, 13.294]]}, "run_times": ["melt and quench of 2 cells with the learned potential PET-MAD, 64 runs (166 atoms): 2,563 to 6,130 s each on 4 vCPUs (AMD EPYC, Intel Xeon).", "r²SCAN relaxation, 128 runs (166 atoms): 280 to 3,673 s each on 16 vCPUs (AMD EPYC, Intel Xeon).", "HSE06 single point, 4 runs (166 atoms): 729 to 1,142 s each on 16 vCPUs (AMD EPYC)."]}